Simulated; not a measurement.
{"series": "Planar faults in NiSi2 (fluorite)", "what_changes": "the fault", "about": "These values are gathered from the members' own records, and the series may have further members that aren't given here. A pair of members is compared in the methods that have both. The methods disagree on it if two put it in opposite orders, each by more than any stated margin, and it's otherwise too close to tell if one is within that margin. Signs are counted likewise. A percentage is null where the mean size is within the margin. Agreement between methods doesn't show that they're right.", "quantities": [{"quantity": "the specific resistance at 300 K, in fΩ m²", "methods_and_checks": ["Plane-wave DFT, of a sharp fault that r²SCAN relaxed. A resistance is from the Landauer transmission, and leaves out the perfect crystals' ballistic one. We found no usable measurement of the resistance of a boundary or fault in such a compound. On elemental metals' clean boundaries this method missed its lab check, as in earlier studies, since real polycrystals resisted up to several times as much. These energies haven't been compared with measurements."], "members": [{"member": "Ni-rich antiphase boundary on (1 1 1), with the vector 1/2[1 0 0]", "r²SCAN": 0.494, "PBEsol": 0.453, "LAK": 0.537}, {"member": "Si-rich antiphase boundary on (1 1 1), with the vector 1/2[1 0 0]", "r²SCAN": 1.04, "PBEsol": 0.949, "LAK": 1.09}, {"member": "antiphase boundary on (0 0 1), with the vector 1/2[1 0 0]", "r²SCAN": 0.689, "PBEsol": 0.61, "LAK": 0.729}, {"member": "antiphase boundary on (0 1 1), with the vector 1/2[1 0 0]", "r²SCAN": 0.855, "PBEsol": 0.765, "LAK": 0.898}], "agreement": {"margin": 0.03, "all methods": {"on_each_member's_sign": {"agree": 4, "disagree": 0}, "on_each_pair's_order": {"agree": 6, "disagree": 0}}, "PBEsol against r²SCAN": {"on_each_member's_sign": {"agree": 4, "disagree": 0}, "on_each_pair's_order": {"agree": 6, "disagree": 0}, "mean_difference": -0.0752, "mean_absolute_difference_as_percent_of_the_mean_size": 9.8, "mean_absolute_difference_in_changes_between_members_as_percent_of_their_mean_size": 8.9}, "LAK against r²SCAN": {"on_each_member's_sign": {"agree": 4, "disagree": 0}, "on_each_pair's_order": {"agree": 6, "disagree": 0}, "mean_difference": 0.044, "mean_absolute_difference_as_percent_of_the_mean_size": 5.7, "mean_absolute_difference_in_changes_between_members_as_percent_of_their_mean_size": 1.7}}}, {"quantity": "the energy, in J/m²", "methods_and_checks": ["Plane-wave DFT, of a sharp fault that r²SCAN relaxed. A resistance is from the Landauer transmission, and leaves out the perfect crystals' ballistic one. We found no usable measurement of the resistance of a boundary or fault in such a compound. On elemental metals' clean boundaries this method missed its lab check, as in earlier studies, since real polycrystals resisted up to several times as much. These energies haven't been compared with measurements."], "members": [{"member": "antiphase boundary on (0 0 1), with the vector 1/2[1 0 0]", "r²SCAN": 1.141, "PBEsol": 1.009, "RPBE": 0.918}, {"member": "antiphase boundary on (0 1 1), with the vector 1/2[1 0 0]", "r²SCAN": 1.129, "PBEsol": 0.947, "RPBE": 0.867}], "agreement": {"margin": 0.02, "all methods": {"on_each_member's_sign": {"agree": 2, "disagree": 0}, "on_each_pair's_order": {"agree": 0, "disagree": 0, "too_close_to_tell": 1}}, "PBEsol against r²SCAN": {"on_each_member's_sign": {"agree": 2, "disagree": 0}, "on_each_pair's_order": {"agree": 0, "disagree": 0, "too_close_to_tell": 1}, "mean_difference": -0.157, "mean_absolute_difference_as_percent_of_the_mean_size": 13.8, "mean_absolute_difference_in_changes_between_members_as_percent_of_their_mean_size": null}, "RPBE against r²SCAN": {"on_each_member's_sign": {"agree": 2, "disagree": 0}, "on_each_pair's_order": {"agree": 0, "disagree": 0, "too_close_to_tell": 1}, "mean_difference": -0.242, "mean_absolute_difference_as_percent_of_the_mean_size": 21.4, "mean_absolute_difference_in_changes_between_members_as_percent_of_their_mean_size": null}}}]}